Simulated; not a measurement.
{"formula": "Mn2Co2GaGe", "space_group": "Pmc2_1", "property": "electric field gradients and quadrupole couplings", "method": {"name": "r²SCAN", "program": "dft", "known_error": "In our tests on 74 crystals, none a known magnet or with a U, 83 quadrupole couplings lay typically 10% from the measured ones, but small ones can be far off, and in four salts with nearly degenerate d orbitals Fe's Mössbauer splittings were mostly 1.6 to 3 times too large."}, "notes": ["The gradients are for atoms at rest. Vzz is the tensor's principal value of largest size. A coupling is the size of eQVzz/h, for the isotope's tabulated quadrupole moment Q (Stone, IAEA, INDC(NDS)-0833, 2021). A site's number counts its element's sites in the structure's order.", "The gradients are those of the magnetic state, whose order, uneven filling of the orbitals or slight distortion can give a site a gradient or an asymmetry that the structure's symmetry forbids. Where it makes a site's atoms differ, the largest is given. An NQR line leaves out the hyperfine field of that order, which would split it.", "The remaining notes are on the crystal's structure and ground state.", "r²SCAN puts the magnetic metals Cr, Fe and Co too low in energy beside many of their compounds, so one that has been made can seem unstable, most of all where that element is among its competing phases.", "r²SCAN can give a metal moments that are too large, or that the real one lacks, and can choose the wrong order.", "r²SCAN's large moments on Mn made several metals' volumes over 5% too large in our tests."], "caution": "Some of these results are doubtful; see the notes after them.", "structure": {"cell": {"a": 4.036, "b": 7.131, "c": 5.293}, "sites": [["Mn", "2a", 0, 0.007, 0], ["Mn", "2b", 0.5, 0.4961, 0.0237], ["Co", "2a", 0, 0.3164, 0.3091], ["Co", "2b", 0.5, 0.1743, 0.71], ["Ga", "2a", 0, 0.3442, 0.7845], ["Ge", "2b", 0.5, 0.1614, 0.2358]], "relaxed_in": "r²SCAN", "starting_structure": "a calculated one, made by putting other elements into a structure from the Materials Project or the Crystallography Open Database and relaxing it with the learned potential PET-OMat"}, "values": {"sites": {"Mn1": {"Vzz_1e21_V_per_m2": 1.35, "asymmetry": 0.92, "isotope": "55Mn", "quadrupole_coupling_size_MHz": 10.8, "highest_NQR_line_MHz": 2.89}, "Mn2": {"Vzz_1e21_V_per_m2": -2.25, "asymmetry": 0.28, "isotope": "55Mn", "quadrupole_coupling_size_MHz": 17.9, "highest_NQR_line_MHz": 5.3}, "Co1": {"Vzz_1e21_V_per_m2": 5.24, "asymmetry": 0.42, "isotope": "59Co", "quadrupole_coupling_size_MHz": 53.2, "highest_NQR_line_MHz": 11.2}, "Co2": {"Vzz_1e21_V_per_m2": 6.56, "asymmetry": 0.11, "isotope": "59Co", "quadrupole_coupling_size_MHz": 66.7, "highest_NQR_line_MHz": 14.3}, "Ga": {"Vzz_1e21_V_per_m2": 6.89, "asymmetry": 0.22, "Vzz_axis": "at 89° to its shortest bond (to Co)", "isotope": "69Ga", "quadrupole_coupling_size_MHz": 28.5, "highest_NQR_line_MHz": 14.4}, "Ge": {"Vzz_1e21_V_per_m2": 8.69, "asymmetry": 0.32, "isotope": "73Ge", "quadrupole_coupling_size_MHz": 41.2, "highest_NQR_line_MHz": 6.81}}}, "ground_state": {"method": "r²SCAN", "program": "dft", "energy_above_hull_meV_per_atom": 72, "magnetic_order": "ferromagnetic", "kind_of_order_is_decided_in_this_method": false}, "notes_on_the_results": {"notes": ["By Löwdin's projections, Ga's p orbital along the axis of Vzz holds 0.85 electrons, and the two across it 0.98 each on average. These counts move charge from anions to cations, so they compare only between sites with like neighbours, and to about 0.03 electron. In our tests an imbalance of under 0.2 electron followed the gradient poorly.", "At Mn1, Mn2, Co1, Co2 and Ge, a coarser mesh of k-points may change the gradient by up to a quarter, or by 0.04 × 10²¹ V/m² where it is small.", "Where the asymmetry is near 1, Vzz's sign and axis say little.", "The remaining notes are on the crystal's structure and ground state.", "The magnetic order is undecided, since the lowest states are too close to rank with confidence."]}, "run_times": {"this_property": ["r²SCAN single point with electric field gradients, 2 runs (12 atoms, spin-polarised): 85 s (560 k-points) and 2.7 min (1,260 k-points) on 16 vCPUs (AMD EPYC).", "r²SCAN single point (12 atoms, 560 k-points, spin-polarised): 91 s on 16 vCPUs (AMD EPYC).", "Together these used 90 vCPU-minutes."]}}